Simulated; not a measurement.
{"formula": "KF4", "space_group": "P4/mbm", "property": "Bader charges", "method": {"name": "r²SCAN, with Bader's analysis of the density", "program": "our DFT code", "known_error": "In our tests on over 100 crystals, our DFT code's and VASP's mean charges of an element differed by 0.01 e in the median, and by about 0.3 e at most, in perchlorates, where our DFT code's match a calculation with all the electrons."}, "notes": ["Sites are numbered by element in the order of the structure's list, and are given only where an element's atoms differ by 0.05 e or more.", "A Bader charge is not an oxidation state: in a salt it's usually smaller, and in an alloy it also counts how the atoms share the space.", "Our own script averages the atoms' charges, and gives any maximum of the density on a bond between two like atoms of a non-metal or metalloid to those atoms.", "The remaining notes are on the crystal's structure and ground state.", "DFT overbinds the F₃⁻ ion. In our test of the free ion, F⁻ and F₂ bind by 1.03 eV in CCSD(T), but by 1.76 in r²SCAN and 1.24 in HSE06. So a crystal that holds it can seem more stable than it is, by about that difference for each ion. In our tests on three salts of Br₃⁻ and I₃⁻, which are measured from the solid halogens, r²SCAN and HSE06 differed by under 0.1 eV, against 0.6 to 0.7 for those of F₃⁻.", "The gap of a halide in r²SCAN is typically 25 to 35% too narrow, by our tests."], "values": {"mean_charges_e": {"K": 0.93, "F": -0.23}, "charges_of_unlike_sites_e": {"F1": -0.01, "F2": -0.1, "F3": -0.41}, "mean_basin_volumes_Å3": {"K": 20.9, "F": 14.5}}, "structure": {"cell": {"a": 9.257, "c": 3.833}, "sites": [["K", "4g", 0.2254, 0.7254, 0], ["F", "4e", 0, 0, 0.1828], ["F", "4h", 0.3877, 0.8877, 0.5], ["F", "8j", 0.0157, 0.7452, 0.5]], "relaxed_in": "r²SCAN", "starting_structure": "a calculated one from the Alexandria database"}, "ground_state": {"method": "r²SCAN", "program": "our DFT code", "energy_above_hull_meV_per_atom": 75, "magnetic_order": "none"}, "notes_on_the_results": {"notes": ["The basins leave out 4% of the cell, where the density is under 0.001 electrons per bohr³."]}, "run_times": {"this_property": ["Our DFT code, r²SCAN single point with Bader charges (20 atoms, 108 k-points): 30 s on 4 vCPUs (Intel Xeon)."]}}